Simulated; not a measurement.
{"formula": "Li4Mn3Fe3Te2O16", "space_group": "Cm", "property": "magnetic ground state among collinear orders", "method": {"name": "r²SCAN+U (U = 1.7 eV on Mn and 2.5 eV on Fe)", "program": "dft", "known_error": "On oxides and halides with a U in our tests, it told rightly whether a magnet has a net moment or is an antiferromagnet in 158 of 184, missed measured ordered moments by 0.3 μB on average, and gave an order to 10 of 11 that really have none. Its competing phases and elements may have used any of our builds. Put on one zero, their energies agreed within 0.13 meV per atom in nine of ten, but about one magnetic run in fifty ended in another state."}, "notes": ["The moments are spins alone, and a site's is that within a sphere whose radius is about 0.4 of its atom's shortest bond.", "A label such as Mn1 counts that element's sites, in the structure's order.", "The values with spin–orbit coupling rest on a further run, with no atom moved and the spins started along c. All the others leave it out.", "In our tests on oxides, the gap in r²SCAN with a U missed measured ones by 0.5 eV on average, and was about as often too wide as too narrow."], "caution": "Some of these results are doubtful; see the notes after them.", "structure": {"cell": {"a": 10.279, "b": 5.973, "c": 9.753, "beta": 89.33}, "sites": [["Li", "2a", 0, 0, 0], ["Li", "2a", 0.0005, 0, 0.5001], ["Li", "2a", 0.3291, 0, 0.4313], ["Li", "2a", 0.6743, 0, 0.9297], ["Mn", "2a", 0.8325, 0, 0.23], ["Mn", "4b", 0.4144, 0.2451, 0.7276], ["Fe", "2a", 0.1693, 0, 0.7359], ["Fe", "4b", 0.089, 0.255, 0.2288], ["Te", "2a", 0.3446, 0, 1.0002], ["Te", "2a", 0.6583, 0, 0.5017], ["O", "2a", -0.011, 0, 0.8114], ["O", "2a", 0.1798, 0, 0.1076], ["O", "2a", 0.3406, 0, 0.6349], ["O", "2a", 0.4909, 0, 0.8726], ["O", "2a", 0.516, 0, 0.3659], ["O", "2a", 0.6658, 0, 0.1273], ["O", "2a", 0.8155, 0, 0.607], ["O", "2a", 1.0069, 0, 0.3138], ["O", "4b", 0.0737, 0.2595, 0.6037], ["O", "4b", 0.2325, 0.2756, 0.378], ["O", "4b", 0.2697, 0.2224, 0.8736], ["O", "4b", 0.4217, 0.2382, 0.1069]], "relaxed_in": "r²SCAN+U (U = 1.7 eV on Mn and 2.5 eV on Fe)", "starting_structure": "a calculated one from the Materials Project"}, "values": {"magnetic_order": "ferrimagnetic", "kind_of_order_is_decided_in_this_method": false, "net_moment_μB_per_formula_unit": 1.0, "magnetisation_T": 0.039, "site_moments_μB": {"Mn1": -3.91, "Mn2": -3.32, "Fe1": 3.37, "Fe2": 3.89, "O1": 0.06, "O2": 0.13, "O3": 0.09, "O4": -0.12, "O5": 0.18, "O6": 0.24, "O7": -0.06, "O8": 0.2, "O10": 0.06, "O11": 0.05, "O12": 0.04}, "with_spin_orbit": {"sizes_of_spin_moments_μB": {"Mn": {"from": 3.32, "to": 3.91}, "Fe": {"from": 3.37, "to": 3.88}, "O": {"from": 0.02, "to": 0.24}}, "net_spin_moment_μB_per_formula_unit": 1.0}, "without_it_on_the_same_k_points": {"sizes_of_spin_moments_μB": {"Mn": {"from": 3.32, "to": 3.91}, "Fe": {"from": 3.37, "to": 3.89}, "O": {"from": 0.02, "to": 0.24}}, "net_spin_moment_μB_per_formula_unit": 1.0}, "list_of_orders": [{"order": "the ground state's order (spins opposed in all of the Fe1–Mn2 pairs at 2.92 Å, all of the Fe2–Mn1 pairs at 2.93 Å, none of the Fe1–Fe2 pairs at 5.08 Å and none of the Mn1–Mn2 pairs at 5.13 Å)", "energy_meV_per_magnetic_atom": -37}, {"order": "spins opposed in all of the Fe1–Mn2 pairs at 2.92 Å, all of the Fe2–Mn1 pairs at 2.93 Å, all of the Fe1–Fe2 pairs at 5.08 Å and none of the Mn1–Mn2 pairs at 5.13 Å", "energy_meV_per_magnetic_atom": -37}, {"order": "spins opposed in none of the Fe1–Mn2 pairs at 2.92 Å, all of the Fe2–Mn1 pairs at 2.93 Å, all of the Fe1–Fe2 pairs at 5.08 Å and none of the Mn1–Mn2 pairs at 5.13 Å", "energy_meV_per_magnetic_atom": -35}, {"order": "parallel spins", "energy_meV_per_magnetic_atom": 0}]}, "ground_state": {"method": "r²SCAN+U", "program": "dft", "energy_above_hull_meV_per_atom": 33}, "notes_on_the_results": {"notes": ["By their coarse meshes of k-points, the list's energies can be several meV off.", "The magnetic order is undecided, since the lowest states are too close to rank with confidence. One of them has opposed spins and no net moment, and the values are for another. Spins are opposed in all of the Fe2–Mn1 pairs at 2.90 Å and in all of the Fe1–Mn2 pairs at 2.91 Å.", "This is the lowest state found from 47 collinear starts. The list's distances and energies, per Mn or Fe atom, are from rougher runs with fewer k-points, on the structure relaxed from parallel spins. With the two compared states relaxed and with the full k-points, this state lies 42 meV per Mn or Fe atom below parallel spins. The list leaves out further states, from −34 up.", "The electrons with a U may settle in several states, and this is the lowest that a search found in this cell."]}}